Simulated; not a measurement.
{"formula": "ZnSnO3", "space_group": "R-3c", "property": "orbital make-up of the electronic states", "method": {"name": "r²SCAN, with Löwdin's projections of the states", "program": "our DFT code", "known_error": "In our tests on 61 crystals, our DFT code and VASP agreed within 0.05 eV on a centre and 1 point on a share nine times in ten, but another choice of orbitals often changes a share by 10 to 60% of itself, and typically moves a centre by 0.1 eV, or by 0.3 for an early metal's d and 0.7 for a metal's p."}, "notes": ["Our DFT code projects the states on free atoms' orbitals, made orthogonal by Löwdin's method, and our own script averages over energy, so counts and shares are approximate.", "A shell's centre is the mean energy of the middle 80% of its filled states, over all its element's atoms, and its marks are the means around their 10% and 90% points. Its count includes its share of the bonds, so a formally empty shell has one too.", "What a shell has below the lowest energy that is counted, as in the 2s bands of N, O and F, is left out, so its count can be short.", "In our tests against measurement (in arXiv:1505.05245 and arXiv:2007.11150), r²SCAN put the d states of Zn and Cd 1.6 to 3.2 eV too high.", "Energies are from the valence-band top, and states are counted down to −12 eV, or −17 for Zn 3d and Sn 5s. A shell may have gaps between its marks, so its centre is a mean and needn't be a level. Weight in a distant band can pull a mark far out, and the centre too.", "The shares of the highest filled and the lowest empty state are means over any states that are degenerate with them. Those within 0.3 eV can differ, since a flatter band nearby can outweigh that state.", "These states are calculated without spin–orbit coupling, which would split Sn 5p.", "The remaining notes are on the crystal's structure and ground state.", "The gap of an oxide of Zn, Cd, In or tetravalent Sn in r²SCAN is often half the real one."], "caution": "Some of these results are doubtful; see the notes after them.", "values": {"filled_shells": {"Zn 3d": {"electrons_per_atom": 9.9, "centre_eV": -4.38, "lower_mark_eV": -5.2, "upper_mark_eV": -2.2}, "Sn 5s": {"electrons_per_atom": 0.6, "centre_eV": -6.57, "lower_mark_eV": -7.8, "upper_mark_eV": -3.6}, "Sn 5p": {"electrons_per_atom": 0.9, "centre_eV": -4.02, "lower_mark_eV": -5.8, "upper_mark_eV": -1.8}, "O 2p": {"electrons_per_atom": 5.2, "centre_eV": -2.28, "lower_mark_eV": -5.6, "upper_mark_eV": -0.4}}, "shares_within_0.3_eV_of_the_valence_band_top_percent": {"O 2p": 88, "Zn 3d": 11, "the rest": 2}, "shares_within_0.3_eV_of_the_conduction_band_bottom_percent": {"Sn 5s": 36, "O 2p": 8, "Sn 5p": 1, "Zn 3d": 1, "the rest": 55}, "shares_of_the_highest_filled_state_percent": {"O 2p": 86, "Zn 3d": 13, "the rest": 1}, "shares_of_the_lowest_empty_state_percent": {"Sn 5s": 38, "O 2p": 2, "the rest": 59}}, "structure": {"cell": {"a": 5.306, "c": 14.04}, "sites": [["Zn", "6a", 0, 0, 0.25], ["Sn", "6b", 0, 0, 0], ["O", "18e", 0.3611, 0, 0.25]], "relaxed_in": "r²SCAN", "starting_structure": "a calculated one from the Open Quantum Materials Database"}, "ground_state": {"method": "r²SCAN", "program": "our DFT code", "energy_above_hull_meV_per_atom": 50, "magnetic_order": "none"}, "notes_on_the_results": {"notes": ["The rest of the states lies in shells that aren't named, such as most elements' outer s, or in no orbital, as between the atoms. At the conduction-band bottom it is so large that the named shells are a poor description. Most metals' empty p shells aren't projected on, so their neighbours' counts and shares take in part of that weight.", "The remaining notes are on the crystal's structure and ground state.", "Another structure of this formula, one from the Materials Project in space group R3c, lies 18 meV per atom below the crystal."]}, "run_times": {"this_property": ["Our DFT code, r²SCAN single point with density of states (10 atoms, 6×6×6 k-mesh, 13×13×13 k-mesh for the density of states): 10 s on 16 vCPUs (AMD EPYC)."]}}